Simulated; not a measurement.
{"formula": "Lu2Ti4O11", "space_group": "C2/c", "property": "point defect", "of": {"defect": "Ti on Lu's site"}, "method": {"name": "r²SCAN supercell at one k-point, searched from several starting structures in PBEsol, relaxed in VASP, given its energies by single points in our DFT code, corrected for its size, and set against HSE06's band edges", "program": "VASP 6.6.1 for the supercells' structures, with our DFT code for their energies, our DFT code for the band edges and the permittivity, and pydefect 0.10.1 for the correction", "known_error": "This sort of defect wasn't checked systematically, but donors' levels deeper than 0.1 eV were 0.4 eV from measured ones on average, and anion vacancies' 0.6 eV; formation energies were 0.5 eV off for Schottky and Frenkel pairs, nearly all in halides, and a like calculation of neutral oxygen vacancies was 0.8 eV off. All those tests but the oxygen vacancies' had VASP's energies for the supercells, and not our DFT code's. The cells weren't relaxed again in our DFT code, which would usually change the energies only slightly. A capture's relaxation and emission peak are more sensitive to that."}, "notes": ["Charges from +1 to −3 were calculated, in a supercell of 102 atoms whose images lie 10.0 Å apart. There, at one mean-value k-point, away from Γ, VASP relaxed 21 defect structures with PBEsol, and then, with r²SCAN, the best at each charge that the defect held. A relaxation stops, often at its first step in the second functional, once it is predicted to gain under 4 meV more in the first or 8 meV in the second, and that gain is counted. One that runs out of steps may have up to 50 meV left. The size correction (after Kumagai and Oba) uses a static permittivity of 18 to 47 by axis.", "Where Ti has a partly filled d or f shell, its levels are less sure, since r²SCAN misplaces such a shell.", "The remaining notes are on the crystal's structure and ground state.", "In a wide-gap oxide of Ti, V, Nb, Ta, Mo or W, the gap in r²SCAN is typically 0 to 15% below the measured edge of absorption, by our tests."], "caution": "Some of these results are doubtful; see the notes after them.", "structure": {"cell": {"a": 13.235, "b": 4.991, "c": 12.79, "beta": 111.08}, "sites": [["Lu", "8f", 0.1883, -0.0021, 0.1156], ["Ti", "8f", 0.0319, 0.4815, 0.4031], ["Ti", "8f", 0.1118, 0.0161, 0.8236], ["O", "4e", 0, 0.6819, 0.25], ["O", "8f", 0.0427, 0.1607, 0.1681], ["O", "8f", 0.0763, 0.3504, 0.5551], ["O", "8f", 0.1275, 0.2024, 0.9545], ["O", "8f", 0.1641, 0.3103, 0.39], ["O", "8f", 0.2202, 0.1539, 0.7885]], "relaxed_in": "r²SCAN", "starting_structure": "a guess, made by putting other elements into another crystal's structure, and relaxing or resizing it with learned potentials"}, "values": {"host_band_gap_eV": 4.81, "stable_charges": [1, 0, -1, -2], "further_charges_may_be_stable": true, "transition_levels": [{"charges": "+1/0", "above_valence_band_eV": 3.85, "below_conduction_band_eV": 0.96}, {"charges": "0/-1", "above_valence_band_eV": 4.09, "below_conduction_band_eV": 0.72}, {"charges": "-1/-2", "above_valence_band_eV": 4.32, "below_conduction_band_eV": 0.49}], "formation_energy_with_fermi_level_at_valence_band_top_eV": {"+1": -2.92, "0": 0.92, "-1": 5.01, "-2": 9.33}, "formation_energy_with_fermi_level_in_mid_gap_eV": -0.52, "growth_for_these_energies": {"favours_the_defect": "most", "chemical_potentials_from_elements_at_0_K_eV": {"Ti": -2.41, "Lu": -4.23}, "in_equilibrium_with": ["solid TiO₂ from the Materials Project", "solid Lu₂Ti₂O₇ (structure by analogy)", "solid Lu₃Ti₄O₁₂ (structure by analogy)"]}, "opposite_growth": {"chemical_potentials_from_elements_at_0_K_eV": {"Ti": -7.78, "Lu": -8.26}, "in_equilibrium_with": ["O₂ gas at 1000 K and 1 bar", "solid TiO₂ from the Materials Project", "solid Lu₂Ti₂O₇ (structure by analogy)"], "adds_to_formation_energy_eV": 1.34}, "unpaired_electrons": {"+1": 0, "0": 1, "-1": 2, "-2": 3}, "capture_of_a_carrier": {"charge_before": 0, "captures": "hole", "zero_phonon_line_eV": 3.85, "relaxation_energy_eV": 0.84, "mean_phonon_energy_meV": 78, "huang_rhys_factor": 10.7, "classical_barrier_to_nonradiative_capture_eV": 2.69, "emission_peak_if_radiative_eV": 3.01, "emission_width_at_300_K_eV": 0.63}}, "ground_state": {"method": "r²SCAN", "program": "our DFT code", "energy_above_hull_meV_per_atom": 5, "magnetic_order": "none"}, "notes_on_the_results": {"notes": ["Aligned by the mean electrostatic potential, HSE06's valence-band top lies 0.70 eV below r²SCAN's, and its conduction-band bottom 0.59 eV above r²SCAN's, whose gap is 3.51 eV with the supercell's settings. Unless it is said below, a deep level stays put while those edges move, so its depth changes by that edge's shift.", "The formation energies and levels are from single points in our DFT code with r²SCAN, at the same k-point, on the structures that VASP relaxed: the perfect cell's and the defect's at charges of +1, 0, −1, −2 and −3. The elements' energies are our DFT code's too, as the chemical potentials are. The structures, the spins, the orbitals that decide which states count and the relaxation that follows a capture are VASP's. So are r²SCAN's own gap and band edges above, and the energy by which the perfect crystal traps a carrier, which therefore compares only roughly with the energies here.", "At a charge of +1, it has 6 O at 1.86 to 2.41 Å, where Lu had 6 O at 2.18 to 2.40 Å. At a charge of 0, with one unpaired electron and 73% of the atoms' spin on one Ti, it has 6 O at 1.99 to 2.33 Å, where Lu had 6 O at 2.18 to 2.40 Å. At a charge of −1, with two unpaired electrons and 63% of the atoms' spin on two Ti, it has 6 O at 1.95 to 2.34 Å, where Lu had 6 O at 2.18 to 2.40 Å. At a charge of −2, with three unpaired electrons and 69% of the atoms' spin on five Ti, it has 6 O at 1.97 to 2.38 Å, where Lu had 6 O at 2.18 to 2.40 Å. At a charge of −3, with four unpaired electrons and 68% of the atoms' spin on five Ti, it has 6 O at 1.97 to 2.37 Å, where Lu had 6 O at 2.18 to 2.40 Å.", "These energies put the crystal 5 meV per atom above its competing phases of other formulas, which is within the functional's error, so it is taken as level with them, which narrows the chemical potentials' range or fixes them.", "At a charge of 0 the defect can capture a hole from the valence-band top, which frees 3.85 eV. The atoms then move, by 1.5 amu^½ Å in mass-weighted distance, and give 0.84 eV to phonons, so the emission peaks at 3.01 eV. Of that relaxation, 0.30 eV is the correction for the cell's size, mostly for the ions' polarisation beyond it. The motion and its forces are only those within the cell. By the forces that set off that motion, the phonons' mean energy is 78 meV, and so the Huang–Rhys factor is 11. That makes the band 0.60 eV wide at half its height in the cold, and 0.63 eV at 300 K. The two states' parabolas cross 2.7 eV up, which is the classical barrier to capture without light. Any error in HSE06's gap passes into these energies. Stiff modes rule the phonons' mean energy, so the Huang–Rhys factor is a lower bound. This isn't the light of a transition within Ti's own d or f shells, which wasn't calculated. The hole is taken from its band's edge, though by this method it first traps itself in this crystal, by 0.67 eV, which would lower the zero-phonon line by as much. In our tests in GaN, this method's emission peaks were 0.15 to 0.9 eV too low.", "At a charge of −3, but for the move of the conduction-band bottom to HSE06's, electrons are bound hardly more deeply than in the perfect crystal, if at all, and may lie on the host. So that charge isn't counted. Whether a charge more negative than −2 is stable isn't known, since that turns on an energy that this method can't give.", "These numbers aren't settled, and are only for information. With the Fermi level at the valence-band top, the formation energy came out at 13.65 eV at a charge of −3. Counted from the valence-band top, the runs put the level (−2/−3) at 4.32 eV.", "O₂ is taken as no richer than at 1000 K and 1 bar, and all else is at 0 K. With the Fermi level less than 2.92 eV above the valence-band top, or less than 0.14 eV below the conduction-band bottom, its energy is below zero, so it would form until it had pushed the Fermi level back.", "The level (−1/−2) lies inside r²SCAN's own conduction band, and would leave the gap if it moved with that edge to HSE06's. By this method, the last electron at a charge of −1 and −2 is bound hardly more deeply, if at all, than one that traps itself in the perfect crystal, which gains 0.57 eV with its self-interaction avoided. So it may belong or pass to the host, and those charges may not be stable. The charge −1 is stable by only 0.12 eV, which is within this method's error, so it may not be stable at all. Each charge's spin was chosen at a k-point that splits degenerate levels, and in PBEsol unless another came close there, so a higher one may be the true one. Only the nearest neighbours are listed, so longer bonds may be left out. In such a compound of Ti, HSE06's gap may be too wide as well as too narrow, and the levels' depths err with it. The edges' error also passes into the formation energies of charged states, and of those with a shallow or localised carrier."]}, "run_times": {"this_property": ["Our DFT code, r²SCAN single point (34 atoms, 30 k-points): 36 s on 4 vCPUs (Intel Xeon).", "Our DFT code, HSE06 single point with band energies (34 atoms, 25 k-points, bands at 5 k-points): 3.6 min on 16 vCPUs (AMD EPYC).", "Our DFT code, r²SCAN single point with band energies (34 atoms, 54 k-points, bands at 4 k-points): 7 s on 16 vCPUs (AMD EPYC).", "Our DFT code, r²SCAN DFPT Γ-point phonons, permittivity and Born charges with their ground state (34 atoms, 30 k-points, further k-points of its own for the field's response): 2.1 min on 16 vCPUs (AMD EPYC).", "pydefect, finite-size charge corrections, 25 runs: 2 to 3 s each on 4 vCPUs (AMD EPYC), summing to 59 s.", "Our DFT code, r²SCAN single point, 6 runs (102 atoms, 1 k-point): from 50 s to 6.1 min (spin-polarised) on 4 vCPUs (Intel Xeon), summing to 23 min.", "Its runs, timed or not, include those on the perfect crystal, and any on an element, but not those behind its hull of competing phases."]}}